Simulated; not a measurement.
{"formula": "PdCrTe6", "space_group": "P-1", "property": "altermagnetism and spin splitting", "method": {"name": "r²SCAN+rVV10", "program": "dft", "known_error": "Its classing of a given order agreed with a second analysis for all 137 antiferromagnets in our tests, so it is as sure as the calculated order and structure."}, "notes": ["The values leave out spin–orbit coupling.", "The remaining notes are on the crystal's structure and ground state.", "r²SCAN+rVV10 can give a metal moments that are too large, or that the real one lacks, and can choose the wrong order."], "values": {"is_altermagnet": false, "largest_spin_moment_within_a_sphere_μB": 2.79}, "structure": {"cell": {"a": 6.665, "b": 6.517, "c": 6.647, "alpha": 86.51, "beta": 60.38, "gamma": 61.88}, "sites": [["Pd", "1a", 0, 0, 0], ["Cr", "1g", 0, 0.5, 0.5], ["Te", "2i", 0.1408, 0.308, 0.0736], ["Te", "2i", 0.1795, 0.7844, 0.289], ["Te", "2i", 0.5034, 0.2068, 0.4126]], "relaxed_in": "r²SCAN+rVV10", "starting_structure": "a calculated one from the Alexandria database"}, "ground_state": {"method": "r²SCAN+rVV10", "program": "dft", "energy_above_hull_meV_per_atom": 108, "magnetic_order": "antiferromagnetic"}, "notes_on_the_results": {"notes": ["In the calculated order, spins are parallel out to 6.65 Å, and opposed in all of the Cr–Cr pairs at 6.66 Å and in all at 6.69 Å. The real crystal's pattern can be another.", "It isn't an altermagnet, since a translation takes one spin's atoms to the other's, which makes the two spins' bands the same at every k-point. None of the orders that were searched is one."]}}